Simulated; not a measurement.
{"material": "Cmc2₁ Si₂N₂O(110) on Fm-3m TaC(100)", "what": "A dielectric film's permittivity, and the inverse capacitance of its ideal interface, calculated in r²SCAN+rVV10", "check_against_measurements": "The interface capacitance from this method failed its check against measurements, so it is only an ideal, abrupt interface's and shouldn't be taken for a real device's. On six measured capacitors it did worse than guessing, being about 60 m²/F too low for two of amorphous Al₂O₃, for which sapphire stood in, and from 7 too low to 9 too high for the others. The permittivities were far better than guessing, but also missed the bars that were set beforehand: the static one through a few crystals with soft modes, and the electronic one narrowly.", "cell": {"method": "Both lattices are from r²SCAN+rVV10 in VASP, and the electrode is strained to fit the film. This is the pair's smallest fit, whose faces needn't be those that would grow. The learned potential PET-MAD, with D3's dispersion, relaxed 32 placings and chose the endings and how the two lie. r²SCAN+rVV10 in our DFT code then relaxed the stack to 0.01 eV/Å, within any symmetry that it nearly had, and with the electrode's last 3 Å held where that potential left it. The DFT runs have no spin. It wasn't searched for unstable modes, and nothing tests whether the two would react.", "film": {"bulk_lattice_lengths_A": [8.874, 5.489, 4.849], "atoms": 100, "thickness_between_outer_atoms_A": 21.8, "plane_at_the_interface_before_relaxing": "2 Si and 2 N"}, "electrode": {"bulk_lattice_lengths_A": [4.455, 4.455, 4.455], "atoms": 50, "thickness_between_outer_atoms_A": 9.3, "plane_at_the_interface_before_relaxing": "5 Ta and 5 C", "strain_in_the_plane": "+4.7% and −2.7%"}, "shortest_distance_across": "1.90 Å, from the electrode's C to the film's Si"}, "definitions": "The permittivity is along the film's normal. For a film of thickness t, 1/C per area is t/(ε ε₀) plus this one interface's inverse capacitance, and a capacitor's other interface adds its own. t counts from where the film would begin if all its atoms had the density of its middle, and each Å by which that plane is moved into the film adds 11.29/ε m²/F. A negative value only means that the film acts thinner than t. The added oxide thickness is the same quantity in Å of SiO₂. The electrode's imperfect screening is included. A small part of that, the Fermi level's rise within its bands, was worked out from its levels outside the program. Here t counts from 1.00 Å above the electrode's highest atom. Our DFT code's own output counts t from the input's dielectric_boundary, midway between the two sides, and lacks that small part, so it prints another value.", "with_relaxed_ions": {"method": "r²SCAN+rVV10, on 4×4 k-points with 0.15 eV of Gaussian smearing. A charged sheet over the film draws in 3×10¹² electrons per cm², and the values come from a straight line through the potential's change in the film. The ions relax in its field, at 0 K, with the film free along its normal and in shear but clamped in its plane. Constant forces cancel those that the first relaxation left.", "program": "Our DFT code (PAW, 500 eV)", "known_error": "The permittivity was a median of 4% from measurements at room temperature, on 39 crystals, but four of the five measured above 30 came out 18 to 110% too high. The inverse capacitance failed its check, and in trials on about 40 stacks a thicker film, a tighter relaxation or an electrode's finer k-mesh moved it by up to 0.8 m²/F, but for one that then fell into another structure.", "errors_from_the_lines_bend_and_any_leak_alone": {"permittivity": 0.01, "inverse_capacitance_m2_per_F": 0.05}, "static_permittivity": 5.94, "inverse_interface_capacitance_m2_per_F": -2.6, "added_oxide_thickness_A": -0.9}, "with_frozen_ions": {"method": "r²SCAN+rVV10, on 4×4 k-points with 0.15 eV of Gaussian smearing. A charged sheet over the film draws in 3×10¹² electrons per cm², and the values come from a straight line through the potential's change in the film. The ions are frozen.", "program": "Our DFT code (PAW, 500 eV)", "known_error": "The permittivity was 5% too high on average, against 36 measured crystals. This inverse capacitance wasn't compared with measurements. A k-mesh twice as fine moved it by up to 0.3 m²/F on ten electrodes. VASP repeated it within 0.5 on five of the six stacks that had a value in both codes.", "errors_from_the_lines_bend_and_any_leak_alone": {"permittivity": 0.007, "inverse_capacitance_m2_per_F": 0.09}, "electronic_permittivity": 3.2, "inverse_interface_capacitance_m2_per_F": -1.6, "added_oxide_thickness_A": -0.6}, "bulk_crystal": {"method": "The dielectric response of the film's bulk crystal in r²SCAN+rVV10, along the film's normal, at 0 K and in a fixed cell", "program": "our DFT code", "known_error": "Against measurements, the electronic value was 5% too high on average (41 crystals). The static one was a median of 5% off (43), but up to 60% too high where a mode is soft, and over three times too high in rutile.", "pressure_at_this_lattice_GPa": -0.4, "static_permittivity": 5.92, "electronic_permittivity": 3.2}, "structure": {"about": "As relaxed above. The first 100 atoms are the film's.", "cell_in_the_plane_A": [[4.849, 5.217], [-4.849, 5.217]], "symbols": "N Si O N Si Si N O Si N N Si O N Si Si N O Si N N Si O N Si Si N O Si N N Si O N Si Si N O Si N N Si O N Si Si N O Si N N Si O N Si Si N O Si N N Si O N Si Si N O Si N N Si O N Si Si N O Si N N Si O N Si Si N O Si N N Si O N Si Si N O Si N Ta C Ta C Ta C Ta C Ta C Ta C Ta C Ta C Ta C Ta C Ta C Ta C Ta C Ta C Ta C Ta C Ta C Ta C Ta C Ta C Ta C Ta C Ta C Ta C Ta C", "positions_A": "0.72 5.13 38.76; -2.62 5.48 38.36; -2.04 6.96 38.25; 3.17 4.32 37.63; 0.02 9.76 37.37; 2.42 2.87 37.09; 0.74 3.04 36.81; 0.20 0.41 36.12; -0.01 7.17 35.69; -1.69 7.57 35.63; 0.73 2.16 34.14; -2.44 7.75 34.08; 2.68 4.05 33.57; -1.69 6.65 32.98; -0.01 6.87 32.67; 2.41 5.19 32.44; -4.11 5.42 32.13; 0.25 2.80 31.54; -0.01 9.53 31.03; 3.16 4.69 30.97; 0.73 4.49 29.48; 2.41 4.86 29.43; -2.17 6.38 28.89; 3.16 3.76 28.32; -0.01 9.20 28.01; -2.44 7.53 27.78; 0.73 2.54 27.47; 0.24 5.14 26.88; -0.02 6.65 26.36; -1.69 7.05 26.30; 0.74 1.58 24.83; -2.44 7.20 24.75; 2.68 3.49 24.19; -1.69 6.09 23.66; -0.02 6.34 23.34; 2.42 4.66 23.09; 0.73 4.88 22.82; 0.30 2.23 22.26; -0.02 9.00 21.67; 3.17 4.21 21.60; 0.75 3.91 20.22; 2.41 4.30 20.04; -2.14 5.86 19.85; -1.69 8.36 18.97; -0.04 8.65 18.63; -2.40 6.82 18.56; 0.78 1.88 18.29; 0.48 4.46 17.68; -0.08 5.91 17.16; -1.79 5.98 17.20; -4.13 5.13 38.76; 2.23 5.48 38.36; 2.81 6.96 38.24; -1.68 4.32 37.63; 0.02 4.55 37.37; -2.43 2.87 37.09; 0.74 8.26 36.81; 0.20 5.62 36.13; -0.01 1.96 35.68; -1.69 2.36 35.63; 0.73 7.37 34.14; 2.41 7.75 34.08; -2.17 4.05 33.56; 3.16 6.65 32.98; -0.01 1.66 32.67; -2.44 5.20 32.44; 0.74 5.42 32.13; 0.25 8.02 31.55; -0.01 4.32 31.03; -1.69 4.70 30.96; -4.11 4.48 29.49; -2.44 4.86 29.42; 2.68 6.38 28.92; -1.69 3.76 28.32; -0.02 3.99 28.01; 2.41 7.52 27.79; 0.74 7.75 27.47; -4.59 5.13 26.89; -0.01 1.42 26.38; -1.69 1.79 26.32; 0.73 6.83 24.82; 2.41 7.19 24.78; -2.19 3.51 24.32; 3.16 6.10 23.66; 0.00 1.09 23.36; -2.44 4.62 23.16; -4.11 4.85 22.80; 0.22 7.48 22.19; -0.01 3.74 21.76; -1.70 4.05 21.72; 0.72 9.18 20.10; -2.43 4.30 20.18; 2.67 5.77 19.38; -1.68 3.22 19.08; 0.02 3.35 18.78; 2.42 7.04 18.39; 0.71 7.19 18.11; 0.04 9.79 17.38; 0.02 1.00 17.05; -1.52 1.69 16.96; -1.33 2.30 6.21; 2.55 5.42 6.00; 2.55 5.42 8.34; -0.36 9.60 8.27; -1.33 2.29 10.48; 2.55 5.42 10.52; 2.59 5.47 12.70; -1.32 2.30 12.74; -1.38 2.37 15.00; 2.51 5.35 14.88; 0.61 6.47 6.21; -0.36 4.38 6.00; -0.36 4.38 8.34; 1.58 3.34 8.27; 0.60 6.46 10.48; -0.36 4.38 10.52; -0.39 4.40 12.74; 0.61 6.46 12.68; 0.67 6.53 14.79; -0.38 4.34 14.94; -0.36 9.60 6.21; -1.33 7.51 6.00; -1.33 7.51 8.34; 0.61 6.47 8.27; -0.34 9.62 10.52; -1.33 7.53 10.53; -1.37 7.42 12.72; -0.36 9.58 12.72; -0.35 9.50 14.84; -1.30 7.60 14.93; 1.58 3.34 6.21; 0.61 1.25 6.00; 0.61 1.25 8.34; -2.30 5.42 8.27; 1.57 3.34 10.54; 0.61 1.26 10.56; 0.62 1.25 12.81; 1.59 3.37 12.74; 1.58 3.40 14.81; 0.62 1.22 15.25; -2.30 5.43 6.21; 1.58 8.56 6.00; 1.58 8.56 8.34; -1.33 2.29 8.27; -2.30 5.43 10.48; 1.58 8.55 10.52; 1.64 8.67 12.71; -2.31 5.45 12.79; -2.22 5.51 15.11; 1.60 8.57 14.98"}, "run_times": ["structure search with the learned potential PET-MAD and D3 (150 atoms): 280 s on 16 vCPUs (Intel Xeon).", "r²SCAN+rVV10 relaxation of the stack in our DFT code (150 atoms): 471 s on 32 vCPUs (AMD EPYC).", "r²SCAN+rVV10 gating of the stack with frozen ions in our DFT code (150 atoms): 708 s on 16 vCPUs (AMD EPYC).", "r²SCAN+rVV10 gating of the stack with relaxed ions in our DFT code (150 atoms): 1,150 s on 32 vCPUs (AMD EPYC).", "r²SCAN+rVV10 dielectric response of the bulk crystal in our DFT code (10 atoms): 39 s on 16 vCPUs (AMD EPYC)."]}